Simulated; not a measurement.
{"formula": "Ti6CuGa2", "space_group": "P-62m", "property": "plasma frequency and Fermi velocity", "method": {"name": "r²SCAN", "program": "The DFT code and BoltzTraP2 26.3.1", "known_error": "In our tests on 28 metals, its plasma frequencies missed the measured ones by 13% in the median and were mostly too high, most of all in the magnets Fe and FeSn, at 1.7 and 2.6 times the measured."}, "notes": ["BoltzTraP2 interpolated the bands from 168 irreducible k-points. The sums over the Fermi surface are at 300 K, without spin–orbit coupling. The plasma frequency is Drude's, unscreened. All electrons are taken to have one mean free path λ, which isn't calculated. Correlations that make electrons heavier are left out.", "These are the figures of the magnetic order that is given, and can change much with that order.", "The remaining notes are on the crystal's structure and ground state.", "r²SCAN can give a metal moments that are too large, or that the real one lacks, and can choose the wrong order."], "values": {"plasma_frequency_eV": 1.91, "rms_fermi_velocity_1e5_m_per_s": 1.78, "resistivity_times_mean_free_path_1e-16_ohm_m2": 26.2, "lowest_plasma_frequency_eV": 1.2, "highest_plasma_frequency_eV": 2.83, "resistivity_times_mean_free_path_along_best_axis_1e-16_ohm_m2": 12.9, "resistivity_times_mean_free_path_along_worst_axis_1e-16_ohm_m2": 53.8}, "structure": {"cell": {"a": 7.3, "c": 3.153}, "sites": [["Ti", "3f", 0.396, 0, 0], ["Ti", "3g", 0.7334, 0, 0.5], ["Cu", "1a", 0, 0, 0], ["Ga", "2d", "1/3", "2/3", 0.5]], "relaxed_in": "r²SCAN", "starting_structure": "a calculated one from the Alexandria database"}, "ground_state": {"method": "r²SCAN", "program": "dft", "energy_above_hull_meV_per_atom": 51, "magnetic_order": "antiferromagnetic"}, "notes_on_the_results": {"notes": ["The plasma frequency is 1.20 eV in the ab plane and 2.83 along c, with a root mean square of 1.91. On their own k-mesh, these sums have 0.71 states per eV and atom at the Fermi level.", "The resistivity times λ is 53.8 × 10⁻¹⁶ Ω m² in the ab plane and 12.9 along c, with a harmonic mean of 26.2."]}, "run_times": {"this_property": ["r²SCAN single point with band energies, 5 runs (18 atoms, 392 k-points, spin-polarised): from 49 s (bands at 168 k-points) to 4.8 min (bands at 320 k-points) on 16 vCPUs, summing to 10 min.", "BoltzTraP2, band interpolation and Boltzmann transport, 3 runs (18 atoms): from 8 s (28 bands, 72 irreducible k-points) to 9 s (26 bands, 40 irreducible k-points) on 4 vCPUs (AMD EPYC), summing to 25 s.", "Together these used 2.7 vCPU-hours."]}}